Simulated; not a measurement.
{"formula": "CsAlCl4", "space_group": "Pnma", "property": "phonon spectrum", "method": {"name": "harmonic phonons by finite displacements in r²SCAN+rVV10", "program": "Our DFT code for the forces and phonopy 4.13 for the interpolation, with our own scripts for the force constants and sums", "known_error": "In our tests of r²SCAN, 11 of 136 crystals with a measured structure had an imaginary mode, and in 7 crystals whose lowest mode was at 20i to 73i cm⁻¹, VASP's lay within 9 cm⁻¹ of it."}, "notes": ["The LO–TO splitting is from Born charges and ε∞ found by perturbation theory in our DFT code with r²SCAN.", "The optical frequencies at Γ are without the shift of the longitudinal modes.", "The zone's boundary is listed only where a wave doubles the cell.", "A negative frequency is an imaginary one.", "Wavevectors q are in the reciprocal axes of the conventional cell.", "The remaining notes are on the crystal's structure and ground state.", "The gap of a halide in r²SCAN+rVV10 is typically 25 to 35% too narrow, by our tests."], "caution": "Some of these results are doubtful; see the notes after them.", "structure": {"cell": {"a": 11.567, "b": 6.985, "c": 9.224}, "sites": [["Cs", "4c", 0.1799, 0.25, 0.1698], ["Al", "4c", 0.0736, 0.25, 0.6935], ["Cl", "4c", 0.2226, 0.25, 0.5555], ["Cl", "4c", 0.4148, 0.25, 0.9251], ["Cl", "8d", 0.0832, 0.0032, 0.8316]], "relaxed_in": "r²SCAN+rVV10", "starting_structure": "a measured one from the Crystallography Open Database"}, "values": {"has_imaginary_modes": null, "highest_frequency_cm-1": 537, "optical_frequencies_at_gamma_cm-1": [18, 22, 22, 24, 26, 28, 30, 34, 39, 44, 45, 48, 49, 50, 50, 55, 58, 61, 62, 64, 65, 66, 66, 69, 70, 73, 73, 75, 76, 84, 86, 88, 98, 123, 125, 126, 128, 129, 130, 134, 134, 168, 172, 177, 177, 178, 179, 181, 186, 186, 187, 188, 191, 351, 352, 356, 356, 481, 482, 488, 490, 490, 491, 497, 506, 507, 510, 518, 528], "highest_longitudinal_frequency_at_gamma_cm-1": 537, "frequencies_at_zone_boundary_cm-1": {"q = (0, 1/2, 1/2)": [-7, -7, 24, 24, 32, 32, 35, 35, 39, 39, 40, 40, 44, 44, 50, 50, 51, 51, 56, 56, 63, 63, 68, 68, 69, 69, 78, 78, 82, 82, 82, 82, 89, 89, 93, 93, 121, 121, 124, 124, 132, 132, 134, 134, 173, 173, 175, 175, 177, 177, 183, 183, 186, 186, 188, 188, 352, 352, 352, 352, 486, 486, 490, 490, 491, 491, 510, 510, 513, 513, 517, 517], "q = (1/2, 0, 0)": [14, 14, 22, 22, 23, 23, 24, 24, 36, 36, 39, 39, 41, 41, 47, 47, 47, 47, 55, 55, 59, 59, 61, 61, 68, 68, 70, 70, 72, 72, 74, 74, 88, 88, 98, 98, 125, 125, 127, 127, 129, 129, 134, 134, 170, 170, 178, 178, 178, 178, 183, 183, 187, 187, 192, 192, 352, 352, 356, 356, 481, 481, 489, 489, 490, 490, 504, 504, 510, 510, 534, 534], "q = (0, 0, 1/2)": [16, 16, 17, 17, 27, 27, 30, 30, 32, 32, 36, 36, 47, 47, 50, 50, 51, 51, 56, 56, 61, 61, 62, 62, 66, 66, 68, 68, 70, 70, 76, 76, 88, 88, 94, 94, 122, 122, 129, 129, 130, 130, 132, 132, 174, 174, 175, 175, 179, 179, 184, 184, 186, 186, 190, 190, 353, 353, 355, 355, 482, 482, 489, 489, 495, 495, 505, 505, 516, 516, 524, 524], "q = (1/2, 0, 1/2)": [18, 18, 18, 18, 23, 23, 27, 27, 35, 35, 41, 41, 44, 44, 45, 45, 54, 54, 55, 55, 58, 58, 61, 61, 68, 68, 69, 69, 71, 71, 76, 76, 87, 87, 94, 94, 123, 123, 128, 128, 130, 130, 132, 132, 174, 174, 175, 175, 181, 181, 181, 181, 188, 188, 190, 190, 353, 353, 355, 355, 482, 482, 489, 489, 498, 498, 501, 501, 511, 511, 530, 530], "q = (0, 1/2, 0)": [19, 19, 19, 19, 28, 28, 31, 31, 33, 33, 42, 42, 48, 48, 50, 50, 52, 52, 53, 53, 59, 59, 62, 62, 74, 74, 77, 77, 83, 83, 88, 88, 89, 89, 91, 91, 120, 120, 124, 124, 133, 133, 135, 135, 173, 173, 176, 176, 177, 177, 181, 181, 186, 186, 188, 188, 352, 352, 352, 352, 488, 488, 488, 488, 501, 501, 503, 503, 509, 509, 520, 520], "q = (1/2, 1/2, 0)": [19, 19, 19, 19, 32, 32, 32, 32, 38, 38, 38, 38, 43, 43, 43, 43, 52, 52, 52, 52, 65, 65, 65, 65, 77, 77, 77, 77, 83, 83, 83, 83, 90, 90, 90, 90, 122, 122, 122, 122, 134, 134, 134, 134, 174, 174, 174, 174, 180, 180, 180, 180, 187, 187, 187, 187, 352, 352, 352, 352, 489, 489, 489, 489, 498, 498, 498, 498, 517, 517, 517, 517], "q = (1/2, 1/2, 1/2)": [21, 21, 21, 21, 32, 32, 32, 32, 43, 43, 43, 43, 46, 46, 46, 46, 51, 51, 51, 51, 63, 63, 63, 63, 73, 73, 73, 73, 84, 84, 84, 84, 91, 91, 91, 91, 123, 123, 123, 123, 133, 133, 133, 133, 174, 174, 174, 174, 180, 180, 180, 180, 187, 187, 187, 187, 352, 352, 352, 352, 486, 486, 486, 486, 502, 502, 502, 502, 516, 516, 516, 516]}, "dispersion_cm-1": {"(ζ, 0, 0)": {"ζ = 0": [0, 0, 0, 18, 22, 24, 26, 27, 28, 29, 34, 39, 44, 45, 48, 49, 50, 50, 55, 58, 61, 62, 64, 65, 66, 66, 69, 70, 73, 73, 75, 76, 84, 86, 98, 98, 123, 125, 126, 127, 129, 130, 134, 134, 168, 172, 177, 177, 178, 179, 181, 185, 187, 188, 191, 192, 351, 352, 356, 356, 481, 482, 488, 490, 490, 491, 498, 506, 511, 518, 528, 537], "ζ = 1/4*": [7, 12, 18, 19, 20, 24, 26, 26, 29, 31, 36, 38, 42, 45, 47, 48, 49, 51, 57, 57, 59, 61, 61, 63, 66, 68, 71, 71, 72, 73, 73, 75, 83, 93, 94, 100, 124, 126, 126, 128, 128, 129, 134, 134, 169, 172, 177, 177, 178, 179, 182, 185, 187, 188, 191, 192, 351, 352, 356, 356, 481, 482, 489, 490, 490, 491, 500, 507, 509, 515, 530, 536], "ζ = 1/2": [14, 14, 22, 22, 23, 23, 24, 24, 36, 36, 39, 39, 41, 41, 47, 47, 47, 47, 55, 55, 59, 59, 61, 61, 68, 68, 70, 70, 72, 72, 74, 74, 88, 88, 98, 98, 125, 125, 127, 127, 129, 129, 134, 134, 170, 170, 178, 178, 178, 178, 183, 183, 187, 187, 192, 192, 352, 352, 356, 356, 481, 481, 489, 489, 490, 490, 504, 504, 510, 510, 534, 534]}, "(0, ζ, 0)": {"ζ = 0": [0, 0, 0, 22, 22, 24, 26, 28, 29, 31, 34, 39, 44, 45, 48, 49, 50, 50, 55, 58, 61, 64, 65, 66, 66, 66, 69, 70, 73, 73, 75, 82, 84, 86, 88, 98, 123, 125, 126, 128, 129, 130, 134, 134, 168, 177, 177, 178, 178, 179, 181, 185, 186, 187, 188, 191, 351, 352, 356, 356, 481, 488, 490, 490, 491, 497, 506, 507, 511, 514, 518, 528], "ζ = 1/4*": [13, 14, 20, 21, 22, 26, 28, 30, 32, 39, 39, 41, 42, 46, 49, 49, 49, 51, 53, 56, 61, 63, 63, 65, 70, 73, 73, 74, 78, 78, 81, 84, 85, 86, 88, 93, 121, 123, 125, 127, 130, 133, 134, 135, 173, 175, 176, 176, 179, 180, 181, 181, 186, 186, 188, 189, 351, 352, 354, 355, 485, 488, 489, 490, 494, 501, 504, 506, 511, 513, 514, 525], "ζ = 1/2": [19, 19, 19, 19, 28, 28, 31, 31, 33, 33, 42, 42, 48, 48, 50, 50, 52, 52, 53, 53, 59, 59, 62, 62, 74, 74, 77, 77, 83, 83, 88, 88, 89, 89, 91, 91, 120, 120, 124, 124, 133, 133, 135, 135, 173, 173, 176, 176, 177, 177, 181, 181, 186, 186, 188, 188, 352, 352, 352, 352, 488, 488, 488, 488, 501, 501, 503, 503, 509, 509, 520, 520]}, "(0, 0, ζ)": {"ζ = 0": [0, 0, 0, 18, 22, 22, 24, 26, 29, 34, 35, 39, 44, 45, 48, 49, 50, 50, 55, 58, 61, 62, 64, 65, 66, 66, 69, 73, 73, 75, 76, 79, 84, 88, 88, 98, 123, 125, 126, 127, 129, 130, 134, 134, 168, 172, 177, 177, 179, 181, 183, 185, 186, 187, 189, 191, 351, 352, 356, 356, 481, 482, 488, 490, 491, 497, 506, 507, 511, 518, 518, 532], "ζ = 1/4*": [9, 12, 20, 21, 21, 23, 25, 28, 29, 33, 36, 42, 43, 44, 44, 49, 51, 54, 56, 59, 60, 61, 61, 64, 67, 67, 68, 70, 72, 73, 75, 78, 86, 88, 89, 97, 123, 124, 127, 128, 130, 130, 132, 134, 170, 173, 176, 178, 178, 181, 183, 185, 185, 186, 190, 191, 352, 353, 355, 356, 481, 482, 488, 490, 492, 497, 505, 506, 513, 518, 520, 529], "ζ = 1/2": [16, 16, 17, 17, 27, 27, 30, 30, 32, 32, 36, 36, 47, 47, 50, 50, 51, 51, 56, 56, 61, 61, 62, 62, 66, 66, 68, 68, 70, 70, 76, 76, 88, 88, 94, 94, 122, 122, 129, 129, 130, 130, 132, 132, 174, 174, 175, 175, 179, 179, 184, 184, 186, 186, 190, 190, 353, 353, 355, 355, 482, 482, 489, 489, 495, 495, 505, 505, 516, 516, 524, 524]}}, "density_of_states": {"bin_width_cm-1": 40, "percent_of_modes": [15, 27, 8, 11, 17, 0, 0, 0, 6, 0, 0, 0, 15, 2], "percent_imaginary": 0.1}, "mean_frequency_cm-1": null, "zero_point_energy_meV_per_atom": null, "vibrational_entropy_J_per_K_mol_atoms": null, "isochoric_heat_capacity_J_per_K_mol_atoms": null}, "measured": ["Measured: highest zone-centre phonon 503 cm⁻¹ (Raman)."], "ground_state": {"method": "r²SCAN+rVV10", "program": "our DFT code", "energy_above_hull_meV_per_atom": 0, "magnetic_order": "none"}, "notes_on_the_results": {"notes": ["The force constants are from frozen waves at 8 distinct wavevectors, on a superlattice that is at least 13 Å across. One more wave was calculated, where the interpolation was imaginary.", "It isn't settled whether any mode is imaginary. The lowest calculated mode is 7i cm⁻¹ at q = (0, 1/2, 1/2). That mode's stiffness is within the calculation's noise of zero. It has 75% of its kinetic energy on Cl and 21% on Cs. Cl moves furthest.", "The sums over the modes don't count as values, since they need every mode to be real, which is in doubt. With every imaginary mode taken as a real one of the same size, the sums over the zone give a mean frequency of 175 cm⁻¹, a zero-point energy of 32.5 meV per atom, and at 298 K an entropy of 42.0 and a heat capacity of 22.7 J/(K·mol of atoms). The lowest gap in the spectrum runs from 100 to 120 cm⁻¹.", "The dispersion's lines are in the reciprocal axes of the conventional cell, and run from Γ up to the wave that doubles the primitive cell. A point with * is interpolated, which is least sure for the lowest branches, and can make a real mode imaginary. At ζ = 0 the longitudinal modes have their shift for that direction. Here the interpolation may well make the lowest modes too soft."]}, "run_times": {"this_property": ["Our DFT code, r²SCAN+rVV10 single point, 2 runs (24 atoms): 19 s (16 k-points) and 21 s (20 k-points) on 4 vCPUs (AMD EPYC).", "Our DFT code, r²SCAN+rVV10 single point, 112 runs: from 9 s (24 atoms, 16 k-points) to 59 s (120 atoms, 4 k-points) on 16 vCPUs (AMD EPYC), summing to 41 min.", "Our DFT code, r²SCAN DFPT permittivity and Born charges with their ground state (24 atoms, 18 k-points, further k-points of its own for the field's response): 21 s on 16 vCPUs (AMD EPYC).", "phonopy, phonon spectrum and thermal properties from given force constants (24 atoms): 5 s on 4 vCPUs (AMD EPYC).", "phonopy, phonon density of states from given force constants (24 atoms): 3 s on 4 vCPUs (AMD EPYC).", "phonopy, phonon dispersion from given force constants (24 atoms): 3 s on 4 vCPUs (AMD EPYC).", "Together these used 11 vCPU-hours."]}}